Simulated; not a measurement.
{"formula": "AgScTe2", "space_group": "R-3m", "property": "relaxed structure and formation energy", "method": {"name": "r²SCAN+rVV10", "program": "dft"}, "notes": ["A learned potential took the relaxation's first steps, and DFT finished it. No distortion of lower symmetry was looked for, except any that an order of spins or orbitals brings, so the crystal may be unstable against one.", "The values with spin–orbit coupling rest on a further run, with no atom moved. All the others leave it out.", "The hull is built from a list of measured and predicted phases of these elements, in the same method. Most of those were relaxed by a learned potential and then loosely by DFT, which in a few left the potential's cell as it was.", "In our tests the cohesive energies of 22 transition metals missed by 0.4 eV per atom on average, and a compound carries its elements' errors in proportion.", "The formation energy is relative to fcc Ag, hcp Sc (ferromagnetic in r²SCAN+rVV10, unlike the real metal; the moments lower that metal by about 40 meV per Sc atom) and trigonal Te.", "r²SCAN+rVV10 puts Cu's and Ag's filled d levels too high, so such a compound's gap is typically 0.6 to 1.1 eV too narrow, and can close.", "With spin–orbit coupling a gap in r²SCAN+rVV10 is usually too narrow, so it needn't be nearer the real one than the gap without."], "caution": "Some of these results are doubtful; see the notes after them.", "structure": {"cell": {"a": 4.188, "c": 20.862}, "sites": [["Ag", "3a", 0, 0, 0], ["Sc", "3b", 0, 0, 0.5], ["Te", "6c", 0, 0, 0.2471]], "relaxed_in": "r²SCAN+rVV10", "before_relaxation": {"source": "a calculated one from the Alexandria database", "space_group": "R-3m", "cell": {"a": 4.216, "c": 21.072}, "sites": [["Ag", "3a", 0, 0, 0], ["Sc", "3b", 0, 0, 0.5], ["Te", "6c", 0, 0, 0.2468]]}}, "values": {"formation_energy_eV_per_atom": -0.87, "energy_above_hull_meV_per_atom": 62, "cohesive_energy_eV_per_atom": 3.97, "band_gap_eV": 0.55, "gap_is_direct": false, "least_direct_gap_eV": 1.11, "density_g_per_cm3": 6.41, "volume_Å3_per_atom": 26.41, "magnetic_order": "none", "formation_energy_with_spin_orbit_eV_per_atom": -0.86, "band_gap_with_spin_orbit_eV": 0.29, "least_direct_gap_with_spin_orbit_eV": 0.85, "dimensions_of_bonding": 3, "is_polar": false, "nearest_neighbours_Å": {"Sc–Te": 2.94, "Ag–Te": 3.01}, "neighbours": {"Ag": "6 Te at 3.01 Å [AgTe₆ octahedron]", "Sc": "6 Te at 2.94 Å [ScTe₆ octahedron]", "Te": "3 Sc at 2.94 Å and 3 Ag at 3.01 Å"}, "lowest_mixture_of_other_formulas": [{"formula": "Sc2Te3", "space_group": "Fddd", "share_of_atoms": 0.625, "formation_energy_eV_per_atom": -1.442, "structure_is_from": "the Materials Project"}, {"formula": "Ag2Te", "space_group": "P2_1/c", "share_of_atoms": 0.375, "formation_energy_eV_per_atom": -0.081, "structure_is_from": "the Materials Project"}], "energy_above_that_mixture_meV_per_atom": 62}, "notes_on_the_results": {"notes": ["With a gap as narrow as this crystal's, r²SCAN+rVV10 can put the wrong valley lowest, as it does in Ge.", "Through its 6 Te, Ag shares edges with 6 Ag and 6 Sc, and corners with 6 Sc. Through its 6 Te, Sc shares edges with 6 Ag and 6 Sc, and corners with 6 Ag.", "Another structure of this formula, one built by analogy with a form of AgScSe₂, in space group P-3m1, lies 58 meV per atom below the crystal. That structure has a formation energy of −0.928 eV per atom and 26.0 Å³ per atom, and is listed with 4 atoms in its primitive cell. On its own mesh of k-points, that structure's gap is 0.5 eV in r²SCAN+rVV10 (a full calculation, which looks between those k-points, may find it up to 1 eV narrower, or closed).", "No moments survive from a start with parallel spins.", "The band gap is indirect, from the zone-boundary point k = (0, 0, 1.5) to the zone-boundary point k = (0, 0.5, 1). The least direct gap lies at the zone-boundary point k = (0, 0, 1.5). Here k is in the reciprocal axes of the conventional cell."], "on_the_method": {"known_error": "On compounds with a large volume per atom in our tests, it missed measured formation enthalpies by 0.06 eV per atom and volumes by 1.7% on average. Its competing phases and elements may have used any of our builds. Put on one zero, their energies agreed within 0.13 meV per atom in nine of ten, but about one magnetic run in fifty ended in another state."}}, "run_times": {"relaxation_and_ground_state": ["The learned potential PET-MAD, first guess at the structure, which DFT may not use (4 atoms): 10 s on 4 vCPUs (AMD EPYC).", "r²SCAN+rVV10 single point, 3 runs (4 atoms): from 4 s (108 k-points) to 8 s (392 k-points) on 4 vCPUs (Intel Xeon), summing to 19 s.", "r²SCAN+rVV10 relaxation (4 atoms, 196 k-points, 5 steps): 8 s on 4 vCPUs (Intel Xeon).", "r²SCAN+rVV10 single point with band energies, 4 runs (4 atoms, 242 k-points): from 6 s (bands at 6 k-points) to 10 s (bands at 150 k-points) on 4 vCPUs (Intel Xeon), summing to 31 s.", "r²SCAN+rVV10+SOC single point with band energies (4 atoms, 108 k-points, bands at 10 k-points): 14 s on 4 vCPUs (Intel Xeon).", "r²SCAN+rVV10+SOC single point with band energies (4 atoms, 108 k-points, with a search for the band edges over many further k-points): 6 s on 16 vCPUs (Intel Xeon).", "Together these used 7.1 vCPU-minutes."]}}